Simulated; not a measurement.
{"formula": "HgAl2Te4", "space_group": "I-4", "property": "refractive index and optical absorption", "method": {"name": "r²SCAN+rVV10 by independent particles, moved to HSE06's gap, without excitons, local fields, phonons or spin–orbit coupling", "program": "dft", "known_error": "In our tests on 54 crystals with direct gaps over 1.2 eV, it missed the refractive index measured below the gap by 3% on average, while Abbe numbers were about a quarter too high, and absorption near the edge was often only half the measured."}, "notes": ["If p, d or f levels of Hg and Te form a band edge, spin–orbit coupling mixes them, which can shrink the spread between polarisations.", "The onsets share the error of HSE06's gap. In our tests on 150 semiconductors to which it gave 1 to 4 eV, HSE06 missed the measured gap by 0.3 eV on average, and was up to about 1 eV too narrow in ionic ones.", "The remaining notes are on the crystal's structure and ground state.", "The gap in r²SCAN+rVV10 is typically 20 to 30% too narrow, by our tests.", "With spin–orbit coupling a gap in r²SCAN+rVV10 is usually too narrow, so it needn't be nearer the real one than the gap without."], "caution": "Some of these results are doubtful; see the notes after them.", "structure": {"cell": {"a": 6.176, "c": 11.795}, "sites": [["Hg", "2a", 0, 0, 0], ["Al", "2b", 0, 0, 0.5], ["Al", "2c", 0, 0.5, 0.25], ["Te", "8g", 0.2243, 0.2465, 0.6386]], "relaxed_in": "r²SCAN+rVV10", "starting_structure": "a calculated one from the Materials Project"}, "values": {"refractive_index_at_long_wavelengths": 2.85, "electronic_permittivity": 8.15, "refractive_index_at_589_nm": 3.34, "refractive_index_at_589_nm_by_polarisation": {"across c": 3.35, "along c": 3.3}, "birefringence_at_long_wavelengths": 0.04, "birefringence_at_589_nm": 0.055, "abbe_number": null, "onset_of_direct_absorption_at_1_per_μm_eV": 2.02, "onset_above_band_gap_eV": 0.06, "onset_of_direct_absorption_at_10_per_μm_eV": 2.66, "direct_absorption_at_589_nm_per_μm": 1.6, "efficiency_of_an_ideal_solar_cell_0.5_μm_thick_by_direct_absorption_percent": 21.2}, "ground_state": {"method": "r²SCAN+rVV10", "program": "dft", "energy_above_hull_meV_per_atom": 0, "magnetic_order": "none"}, "notes_on_the_results": {"notes": ["Every transition is moved up by 0.40 eV, which makes the least direct gap 1.96 eV, as in HSE06. That is also its band gap.", "The transition across r²SCAN+rVV10's least direct gap, at Γ, is allowed: its Kane energy 2|p|²/m is 4.79 eV, as a mean over polarisations (7.2 across c and 0.00 along c). That is summed over the 2 transitions within about 0.03 eV of the lowest.", "Some polarisation reaches 1 per μm at 1.99 eV, and at 2.17 eV all of them do, a spread of 0.18 eV. By axis, it is first reached at 1.99 eV across c and 2.17 eV along c.", "Up to 9 eV, the mean ε₂, smoothed, has peaks of 8.1 at 3.0 eV, 11 at 3.8 eV and 13 at 5.1 eV.", "Light of 589 nm lies above the direct gap, so the index there is the real part of a complex one, which we haven't tested and which can change fast with the wavelength. The mean index rises by 0.4300 from 656 to 486 nm, for an Abbe number of 5.4, which doesn't count, since the crystal absorbs at or near those wavelengths.", "Sunlight (AM1.5G) offers 15.5 mA/cm² above the band gap of 1.96 eV, of which a film 500 nm thick on a mirror, with no reflection at its front, absorbs 13.9. With only the radiative loss of a perfect absorber with that gap, a film's efficiency would be 21.2%.", "Spin–orbit coupling, which is left out, narrows the least direct gap by 0.29 eV, and may move the onsets by as much. The absorption at 589 nm could then be much stronger."]}, "run_times": {"this_property": ["HSE06 single point with band energies (7 atoms, 4×4×4 k-mesh, bands at 2 k-points): 25 s on 16 vCPUs (AMD EPYC).", "r²SCAN+rVV10 single point with independent-particle optics, 2 runs (7 atoms, 75 k-points): 29 s (1 k-point for the optics, 15 empty bands) and 1.8 min (40 empty bands) on 4 vCPUs (AMD EPYC).", "Together these used 16 vCPU-minutes."]}}